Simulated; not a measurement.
{"material": "amorphous Fe₆₇Hf₁₃B₁₀Co₁₀", "nominal_atomic_percent": {"B": 10.0, "Co": 10.0, "Fe": 67.0, "Hf": 13.0}, "how_its_cells_were_made": "The learned potential PET-OMat-S 1.0 cooled 4 melts of about 100 atoms (starting temperature 3500 to 4300 K) at 96 to 120 K/ps, with its pressure corrected to DFT's, to 45% of their starting temperature, and then to 300 K in a few ps. VASP, in r²SCAN at one k-point, with collinear spin from a ferromagnetic start, then relaxed each glass's atoms and volume at 0 K. So fast a quench leaves more disorder than a real glass has, and the composition may really crystallise or unmix.", "cell": "Number 1 of 4. One cell's values scatter about the glass's.", "atoms_in_the_cell": {"B": 10, "Co": 10, "Fe": 67, "Hf": 13}, "structure": {"method": "A learned potential's quench, relaxed in r²SCAN by VASP.", "cubic_cell_side_angstrom": 10.713, "positions_angstrom": {"B": [[10.44, 10.57, 7.09], [1.02, 3.83, 2.69], [7.95, 6.7, 4.65], [2.1, 8.8, 6.23], [1.43, 9.53, 2.3], [7.28, 0.04, 1.01], [7.28, 3.11, 10.17], [8.55, 7.36, 9.41], [2.33, 2.97, 8.1], [8.97, 0.15, 0.42]], "Co": [[2.43, 5.05, 8.18], [3.44, 10.04, 6.82], [5.41, 8.31, 7.24], [0.89, 7.37, 2.41], [10.5, 4.09, 4.92], [5.3, 10.21, 0.57], [6.23, 0.31, 2.85], [10.45, 9.43, 1.28], [1.13, 10.42, 5.46], [3.26, 6.04, 6.11]], "Fe": [[4.63, 4.23, 7.48], [4.84, 8.97, 2.93], [6.9, 8.82, 1.71], [7.0, 6.23, 8.25], [8.55, 2.99, 5.74], [4.07, 8.23, 5.38], [8.15, 4.81, 4.04], [6.47, 6.67, 2.8], [1.75, 2.49, 4.22], [2.84, 1.02, 8.69], [2.58, 9.25, 3.93], [9.85, 6.5, 0.54], [6.38, 1.65, 6.94], [1.67, 10.63, 0.32], [9.1, 9.29, 8.31], [1.42, 9.89, 8.02], [8.7, 5.03, 9.58], [10.64, 8.99, 3.91], [9.95, 6.81, 4.78], [8.81, 7.46, 2.59], [0.07, 8.37, 6.68], [5.0, 7.64, 0.66], [7.47, 2.54, 3.37], [1.69, 5.15, 4.13], [1.74, 5.36, 1.45], [0.77, 0.55, 3.11], [5.24, 2.42, 9.02], [10.2, 1.32, 5.19], [2.84, 6.61, 10.47], [5.13, 2.15, 3.98], [5.13, 10.55, 5.17], [2.03, 3.78, 6.25], [8.58, 5.32, 6.44], [5.74, 4.43, 3.27], [10.38, 0.31, 9.38], [8.06, 7.72, 6.71], [1.11, 1.51, 7.06], [8.55, 8.94, 0.05], [9.16, 9.8, 5.68], [3.69, 1.12, 0.03], [0.71, 5.79, 6.49], [5.08, 0.06, 8.2], [8.89, 1.18, 7.36], [10.48, 1.32, 1.02], [6.29, 3.53, 5.53], [7.49, 0.82, 5.08], [7.08, 9.99, 7.05], [8.16, 1.95, 1.1], [0.76, 5.49, 9.68], [7.14, 6.77, 0.17], [9.27, 2.57, 9.79], [1.77, 2.36, 1.5], [6.63, 8.56, 9.23], [10.27, 5.37, 2.77], [1.11, 2.25, 9.78], [7.46, 3.52, 8.02], [1.61, 7.37, 4.94], [3.94, 4.18, 4.9], [10.63, 3.91, 0.68], [6.0, 4.66, 9.83], [3.41, 3.73, 2.56], [9.89, 2.79, 2.98], [2.93, 8.65, 1.33], [9.87, 6.62, 8.1], [2.17, 7.39, 7.82], [4.98, 5.3, 1.14], [4.6, 6.45, 8.75]], "Hf": [[3.67, 9.05, 9.45], [3.47, 0.59, 2.64], [7.28, 0.67, 9.44], [5.88, 6.1, 5.68], [10.43, 3.69, 7.77], [0.58, 8.23, 9.87], [8.87, 0.02, 2.91], [5.62, 2.45, 1.17], [3.75, 1.83, 6.27], [7.9, 4.57, 1.44], [6.97, 8.84, 4.49], [3.24, 3.87, 10.27], [3.69, 6.56, 3.1]]}}, "density": {"method": "The volume that VASP's r²SCAN gave after the learned potential's quench.", "known_error": "Against 31 measured amorphous metals it was 3% high on average, and its root-mean-square error in a change was 9%.", "g_per_cm3": 9.13}}